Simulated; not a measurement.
{"formula": "Cs2LaGdS4", "space_group": "P-3m1", "property": "electric field gradients and quadrupole couplings", "method": {"name": "r²SCAN+rVV10", "program": "dft", "known_error": "In our tests on 74 crystals, none a known magnet or with a U, 83 quadrupole couplings lay typically 10% from the measured ones, but small ones can be far off, and in four salts with nearly degenerate d orbitals Fe's Mössbauer splittings were mostly 1.6 to 3 times too large."}, "notes": ["The gradients are for atoms at rest. Vzz is the tensor's principal value of largest size. A coupling is the size of eQVzz/h, for the isotope's tabulated quadrupole moment Q (Stone, IAEA, INDC(NDS)-0833, 2021). A site's number counts its element's sites in the structure's order.", "Spin–orbit coupling is left out, which can move the gradients at and beside Gd. In our tests it moved some heavy elements' by next to nothing, and Bi's in Bi₂Se₃ by over half.", "The gradient at Gd is less sure than the known error says: in our tests on three metals, Gd's was 0.4 to 1.6 times the measured one.", "The gradients are those of the magnetic state, whose order, uneven filling of the orbitals or slight distortion can give a site a gradient or an asymmetry that the structure's symmetry forbids. Where it makes a site's atoms differ, the largest is given. An NQR line leaves out the hyperfine field of that order, which would split it.", "The remaining notes are on the crystal's structure and ground state.", "The gap in r²SCAN+rVV10 is typically 20 to 30% too narrow, by our tests.", "r²SCAN+rVV10 can choose the wrong magnetic order, or give one to a crystal that really has none."], "values": {"sites": {"Cs": {"Vzz_1e21_V_per_m2": -15.8, "asymmetry": 0.0, "isotope": "133Cs", "quadrupole_coupling_size_MHz": 1.31, "highest_NQR_line_MHz": 0.28}, "La": {"Vzz_1e21_V_per_m2": 4.06, "asymmetry": 0.0, "Vzz_axis": "along c", "isotope": "139La", "quadrupole_coupling_size_MHz": 20.2, "highest_NQR_line_MHz": 4.33}, "Gd": {"Vzz_1e21_V_per_m2": 7.84, "asymmetry": 0.0, "isotope": "155Gd", "quadrupole_coupling_size_MHz": 241, "highest_NQR_line_MHz": 120}, "S1": {"Vzz_1e21_V_per_m2": -0.59, "asymmetry": 0.02, "isotope": "33S", "quadrupole_coupling_size_MHz": 0.994, "highest_NQR_line_MHz": 0.497}, "S2": {"Vzz_1e21_V_per_m2": 0.68, "asymmetry": 0.0, "isotope": "33S", "quadrupole_coupling_size_MHz": 1.14, "highest_NQR_line_MHz": 0.572}}}, "structure": {"cell": {"a": 4.204, "c": 16.055}, "sites": [["Cs", "2d", "1/3", "2/3", 0.254], ["La", "1a", 0, 0, 0], ["Gd", "1b", 0, 0, 0.5], ["S", "2d", "1/3", "2/3", 0.5896], ["S", "2d", "1/3", "2/3", 0.9022]], "relaxed_in": "r²SCAN+rVV10", "starting_structure": "a calculated one from the Open Quantum Materials Database"}, "ground_state": {"method": "r²SCAN+rVV10", "program": "dft", "energy_above_hull_meV_per_atom": 9, "magnetic_order": "antiferromagnetic"}, "run_times": {"this_property": ["r²SCAN+rVV10 single point with electric field gradients (16 atoms, 144 k-points, spin-polarised): 45 s on 16 vCPUs (Intel Xeon)."]}}